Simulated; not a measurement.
{"formula": "Cu2CdGeTe3S", "space_group": "Cm", "property": "point defect", "of": {"defect": "Cd vacancy"}, "method": {"name": "DD-RSH-CAM supercell at one k-point, with the atoms held where r²SCAN+rVV10 left them after a search in PBEsol, and corrected for its size", "program": "VASP 6.6.1, with our DFT code for the band gap and the permittivities, and pydefect 0.10.1 for the correction", "known_error": "This sort of defect wasn't checked systematically, but donors' levels deeper than 0.1 eV were 0.4 eV from measured ones on average, and anion vacancies' 0.2 eV."}, "notes": ["Those differ slightly, which adds to the error of any difference between the runs, and can by itself fail a check.", "At a charge of 0 or above, the vacancy's holes can bond the anions around it in many ways. So further starting structures brought those anions together, or moved one towards the empty site. The most promising new structures, if any, were also relaxed in r²SCAN+rVV10, and count where it finds them clearly lower. A still lower one isn't ruled out.", "A shallow level's depth isn't the hybrid's own, since the model takes its mass and permittivity from the study in r²SCAN.", "The remaining notes are on the crystal's structure and ground state.", "The ground state's two gaps alone don't show whether spin–orbit coupling has inverted the bands.", "r²SCAN+rVV10 puts Cu's and Ag's filled d levels too high, so such a compound's gap is typically 0.6 to 1.1 eV too narrow, and can close."], "caution": "Some of these results are doubtful; see the notes after them.", "values": {"host_band_gap_eV": 0.9, "stable_charges": [0, -1, -2], "transition_levels": [{"charges": "0/-1", "above_valence_band_eV": 0.03, "below_conduction_band_eV": 0.87, "kind": "shallow acceptor"}, {"charges": "-1/-2", "above_valence_band_eV": 0.11, "below_conduction_band_eV": 0.79, "kind": "shallow acceptor"}]}, "structure": {"cell": {"a": 8.445, "b": 8.477, "c": 7.086, "beta": 125.56}, "sites": [["Cu", "4b", 0, 0.2242, 0], ["Cd", "2a", 0.4713, 0, 0.4572], ["Ge", "2a", 0.0076, 0, 0.4664], ["Te", "2a", 0.6253, 0, 0.1921], ["Te", "4b", 0.1309, 0.2377, 0.7524], ["S", "2a", 0.0962, 0, 0.2144]], "relaxed_in": "r²SCAN+rVV10", "starting_structure": "a calculated one from the Open Quantum Materials Database"}, "ground_state": {"method": "r²SCAN+rVV10", "program": "our DFT code", "energy_above_hull_meV_per_atom": 34, "magnetic_order": "none"}, "notes_on_the_results": {"notes": ["Charges from +2 to −2 were calculated, in a supercell of 48 atoms whose images lie 11.0 Å apart. There, at one mean-value k-point, away from Γ, VASP relaxed 15 defect structures with PBEsol, and then, with r²SCAN+rVV10, the best at each charge that the defect held. A relaxation stops, often at its first step in the second functional, once it is predicted to gain under 4 meV more in the first or 8 meV in the second, and that gain is counted. One that runs out of steps may have up to 50 meV left. The size correction (after Kumagai and Oba) uses a static permittivity of 12.4 to 13.9 by axis, from our DFT code's perturbation theory with r²SCAN. That functional gives this crystal a direct gap of only 0.28 eV, so the permittivity is a rough one, from a coarse k-mesh that avoids the points of high symmetry.", "VASP then ran DD-RSH-CAM on two of the defect's structures and on the perfect cell, with the atoms held. Those are the states that were stable in r²SCAN or might become so, and the hybrid hasn't tested any other charge. The valence-band top is the perfect cell's highest level, moved by r²SCAN's step from its k-point to the true top, and the gap of 0.9 eV is DD-RSH-CAM's by our DFT code. These values leave out spin–orbit coupling, which narrows the ground state's gap by 0.08 eV. DD-RSH-CAM's share of exact exchange falls from 100% at short range to 8% at long range, which is the inverse of the crystal's electronic permittivity, and is half way between at 0.4 Å. In our tests DD-RSH-CAM gives Cu₂O its measured gap, but makes those of CuCl, CuBr and CuI 0.5 to 0.8 eV too wide.", "As the Fermi level rises through the gap, the defect's charge goes from 0 to −1, then −2. (0/−1) is shallow: no deeper state of its hole was found, and a hydrogen-like model with a calculated band mass of 0.34 free-electron masses binds it by roughly 0.026 eV. (−1/−2) is shallow: no deeper state of its hole was found, and a hydrogen-like model with a calculated band mass of 0.34 free-electron masses binds it by roughly 0.11 eV. No positive state was found to be stable in the gap.", "Counting from the valence-band top, the study from r²SCAN+rVV10's energies, in HSE06's gap of 0.8 eV, has (0/−1) shallow, about 0.026 eV from the valence-band top by a hydrogen-like model; (−1/−2) shallow, about 0.11 eV from the valence-band top by a hydrogen-like model.", "At a charge of −2, its nearest S (at first 2.58 Å away) moves about 0.05 Å inwards, and its 3 nearest Te (at first 2.80 to 2.84 Å away) move about 0.3 Å inwards.", "In DD-RSH-CAM some of the charge is in a band at a charge of −1, so that state is left out.", "These further numbers aren't settled. A state at a charge of −1 isn't counted, since some of the charge is in a band. If it is counted, then by DD-RSH-CAM's own states, at −1 and −2, (−1/−2) lies 0.37 eV above the valence-band top. The energy of so spread a hole depends on the cell. At its one k-point, the perfect crystal's highest filled level lies 0.20 eV below the valence-band top, and the hole gains up to 0.14 eV by exchange with itself."]}, "run_times": {"this_property": ["Our DFT code, r²SCAN DFPT permittivity and Born charges with their ground state (8 atoms, 200 k-points, further k-points of its own for the field's response): 2.9 min on 16 vCPUs (AMD EPYC).", "Our DFT code, RPA@r²SCAN dielectric matrix at one q-point with its ground state (8 atoms, 4 k-points, 861 empty bands, 150 eV screening cutoff): 17 s on 16 vCPUs (AMD EPYC).", "Our DFT code, DD-RSH-CAM single point, 2 runs (8 atoms, 75 k-points): 70 s to 2.0 min each on 16 vCPUs.", "Our DFT code, DD-RSH-CAM's screened stand-in single point with band energies (8 atoms, 75 k-points, bands at 3 k-points): 2.1 min on 16 vCPUs (AMD EPYC).", "Our DFT code, r²SCAN single point, 2 runs (8 atoms): 8 s (48 k-points) and 20 s (200 k-points) on 4 vCPUs (AMD EPYC).", "Our DFT code, r²SCAN single point with band energies (8 atoms, 120 k-points, bands at 172 k-points): 15 s on 16 vCPUs (AMD EPYC).", "Our DFT code, r²SCAN single point with band energies, 2 runs (8 atoms): 13 s (120 k-points, bands at 10 k-points) and 16 s (100 k-points, bands at 4 k-points) on 4 vCPUs.", "Our DFT code, HSE06 single point with band energies, 2 runs (8 atoms, 75 k-points): 62 s (bands at 3 k-points) and 2.4 min (bands at 5 k-points) on 16 vCPUs.", "Our DFT code, HSE06 single point (8 atoms, 75 k-points): 70 s on 16 vCPUs (AMD EPYC).", "Our DFT code, r²SCAN DFPT permittivity and Born charges with their ground state (8 atoms, 45 k-points): 10 min on 4 vCPUs (Intel Xeon 6975P-C).", "Our DFT code, r²SCAN DFPT Γ-point phonons with their ground state (8 atoms, 45 k-points): 47 min on 4 vCPUs (Intel Xeon 6975P-C).", "pydefect, finite-size charge corrections, 9 runs: 2 to 3 s each on 4 vCPUs, summing to 19 s.", "Its runs, timed or not, include those on the perfect crystal, and the semilocal search for the defect's structures."]}}